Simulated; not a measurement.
{"formula": "UAu2Si2", "space_group": "P4/nmm", "property": "relaxed structure and formation energy", "method": {"name": "r²SCAN", "program": "dft", "known_error": "On compounds of Pa to Cm in our tests, with or without rVV10, it missed over 50 measured formation enthalpies by 0.07 to 0.08 eV per atom and 147 volumes by 2.2% on average. Its competing phases and elements may have used any of our builds. Put on one zero, their energies agreed within 0.13 meV per atom in nine of ten, but about one magnetic run in fifty ended in another state."}, "notes": ["A learned potential took the relaxation's first steps, and DFT finished it. No distortion of lower symmetry was looked for, except any that an order of spins or orbitals brings, so the crystal may be unstable against one.", "The values with spin–orbit coupling rest on a further run, with no atom moved and the spins started along c. All the others leave it out. With Pa to Cm we haven't tested the coupling's effect on the formation energy against measurement, and it can differ much between functionals and between programs.", "The hull is built from a list of measured and predicted phases of these elements, in the same method. Most of those were relaxed by a learned potential and then loosely by DFT, which in a few left the potential's cell as it was.", "In our tests the cohesive energies of 22 transition metals missed by 0.4 eV per atom on average, and a compound carries its elements' errors in proportion.", "In our tests the cohesive energies of Th to Cm missed by up to 1 eV per atom.", "The states at the Fermi level are averaged over about 0.1 eV.", "A label such as Au1 counts that element's sites, in the structure's order.", "The formation energy is relative to α-U, fcc Au and diamond Si.", "A real form can lie above another if it is made at high pressure or temperature. DFT can also misrank two forms, as r²SCAN puts rutile above anatase, and hcp Co above bcc.", "A partly filled 5f shell has several states in r²SCAN, and a calculation can end in one that is up to 0.1 eV per atom above the lowest, with another gap and another ranking of the magnetic orders. In our tests, r²SCAN's volumes for metals with moments on uranium ran from 4% too small to 7% too large.", "The moments on uranium are the spins alone, without the orbital moment, which opposes the spin and is usually as large or larger. The real moments on uranium, and their order, may be quite different, and in many such metals they vanish.", "Uranium has no stable isotope, so this crystal is radioactive.", "DFT can miss strong correlation in the 5f bands of uranium, so the real states at the Fermi level may be quite different.", "r²SCAN can give a metal moments that are too large, or that the real one lacks, and can choose the wrong order."], "structure": {"origin_choice": 2, "cell": {"a": 4.429, "c": 9.698}, "sites": [["U", "2c", 0.25, 0.25, 0.2566], ["Au", "2a", 0.75, 0.25, 0], ["Au", "2c", 0.25, 0.25, 0.6195], ["Si", "2b", 0.75, 0.25, 0.5], ["Si", "2c", 0.25, 0.25, 0.8689]], "relaxed_in": "r²SCAN", "before_relaxation": {"source": "a calculated one from the Materials Project", "space_group": "P4/nmm", "origin_choice": 2, "cell": {"a": 4.373, "c": 9.974}, "sites": [["U", "2c", 0.25, 0.25, 0.2566], ["Au", "2a", 0.75, 0.25, 0], ["Au", "2c", 0.25, 0.25, 0.6234], ["Si", "2b", 0.75, 0.25, 0.5], ["Si", "2c", 0.25, 0.25, 0.865]]}}, "values": {"formation_energy_eV_per_atom": -0.352, "energy_above_hull_meV_per_atom": 40, "cohesive_energy_eV_per_atom": 4.68, "band_gap_eV": 0.0, "states_at_fermi_level_per_eV_per_atom": 0.44, "unenhanced_sommerfeld_coefficient_mJ_per_K2_per_mol_of_atoms": 1.05, "density_g_per_cm3": 12.01, "volume_Å3_per_atom": 19.02, "magnetic_order": "antiferromagnetic", "kind_of_order_is_decided_in_this_method": true, "net_moment_μB_per_formula_unit": 0.0, "formation_energy_with_spin_orbit_eV_per_atom": -0.364, "band_gap_with_spin_orbit_eV": 0.0, "states_at_fermi_level_with_spin_orbit_per_eV_per_atom": 0.52, "dimensions_of_bonding": 3, "is_polar": false, "nearest_neighbours_Å": {"Au–Si": 2.42, "U–Si": 3.24}, "neighbours": {"U": "8 Si (4 at 3.24 and 4 at 3.36 Å) and 9 Au (4 at 3.33, 4 at 3.35 and 1 at 3.52 Å) [1 more Si at 3.76 Å]", "Au1": "4 Si at 2.55 Å, 4 Au at 3.13 Å and 4 U at 3.33 Å", "Au2": "5 Si (1 at 2.42 and 4 at 2.50 Å) and 5 U (4 at 3.35 and 1 at 3.52 Å)", "Si1": "4 Au at 2.50 Å, 4 Si at 3.13 Å and 4 U at 3.24 Å", "Si2": "5 Au (1 at 2.42 and 4 at 2.55 Å) and 4 U at 3.36 Å [1 more U at 3.76 Å]"}, "lowest_mixture_of_other_formulas": [{"formula": "UAu4Si2", "space_group": "Cmmm", "share_of_atoms": 0.6, "formation_energy_eV_per_atom": -0.32, "structure_is_from": "Alexandria"}, {"formula": "U2AuSi3", "space_group": "Pmm2", "share_of_atoms": 0.343, "formation_energy_eV_per_atom": -0.477, "structure_is_from": "the Materials Project"}, {"formula": "Si", "share_of_atoms": 0.057}], "energy_above_that_mixture_meV_per_atom": 3}, "measured": ["Measured on UAu2Si2 (I4/mmm): Sommerfeld coefficient 36 mJ/(K² mol of atoms) (roughly, in the magnetically ordered state, from the heat capacity, on a single crystal).", "Measured on UAu2Si2 (I4/mmm): Sommerfeld coefficient 30 mJ/(K² mol of atoms) (roughly, below 7 K, from the heat capacity, on a single crystal).", "Measured on UAu2Si2 (I4/mmm): band gap 0 eV (a metal, no gap)."], "notes_on_the_results": {"notes": ["The crystal lies 40 meV per atom above another structure of this formula, one from the Materials Project in space group I4/mmm. That structure has a formation energy of −0.392 eV per atom and 18.7 Å³ per atom, and is listed with 5 atoms in its primitive cell. On its own mesh of k-points, that structure's gap is zero in r²SCAN. The Materials Project or the COD lists a sample in that space group.", "The relaxed crystal is itself among the listed phases, one from the Materials Project, and the Materials Project or the COD lists a sample in its space group."]}, "run_times": {"relaxation_and_ground_state": ["r²SCAN single point, 3 runs (10 atoms, spin-polarised): from 27 s (64 k-points) to 96 s (256 k-points, light settings) on 4 vCPUs (AMD EPYC), summing to 3.2 min.", "r²SCAN single point, 10 runs (spin-polarised): from 35 s (10 atoms, 512 k-points) to 18 min (40 atoms, 64 k-points, light settings) on 16 vCPUs, summing to 37 min.", "r²SCAN relaxation, 8 runs (spin-polarised): from 65 s (10 atoms, 196 k-points, 7 steps) to 17 min (40 atoms, 128 k-points, 8 steps) on 16 vCPUs (AMD EPYC), summing to 32 min.", "r²SCAN relaxation (40 atoms, 48 k-points, spin-polarised, 5 steps): 33 min on 32 vCPUs (AMD EPYC).", "r²SCAN single point (10 atoms, 256 k-points, light settings): 11 s on 4 vCPUs (AMD EPYC).", "r²SCAN relaxation, with its SCF unconverged (40 atoms, 48 k-points, spin-polarised): 5.0 min on 16 vCPUs (AMD EPYC).", "r²SCAN single point with band energies (20 atoms, 240 k-points, bands at 138 k-points, spin-polarised): 2.5 min on 16 vCPUs (AMD EPYC).", "r²SCAN single point with density of states (20 atoms, 75 k-points, 600-point k-mesh for the density of states, spin-polarised): 48 s on 16 vCPUs (AMD EPYC).", "r²SCAN+SOC single point with density of states (20 atoms, 75 k-points, 600-point k-mesh for the density of states): 21 min on 16 vCPUs (AMD EPYC).", "Together these used 44 vCPU-hours."]}}